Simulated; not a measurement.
{"formula": "ZrOSe", "space_group": "P2_13", "property": "large polarons", "method": {"name": "r²SCAN, by Fröhlich's model and Feynman's solution of it, from the band masses, the Born charges and the vibrations at Γ", "program": "dft", "known_error": "In our tests on six simple semiconductors and halides, the electrons' coupling lay within 20% of the value that follows from measurements in five (listed by Devreese, arXiv:cond-mat/0004497) and was half of it in CuCl (whose measured phonon we took from memory), and holes, edges of d or f bands and compounds of Pb, Bi or Po weren't tested."}, "notes": ["Spin–orbit coupling is left out. Where an edge is made of the levels of Se, other than s levels, it can change that carrier's mass severalfold, and the other values change with the mass.", "Masses are in electron masses, at the polar phonons' energy from each band edge, and α is the Fröhlich coupling. The model leaves out short-range forces, which can trap a carrier whatever its α.", "Here k is in the reciprocal vectors of the cell that is given.", "The remaining notes are on the crystal's structure and ground state.", "The gap in r²SCAN is typically 20 to 30% too narrow, by our tests."], "structure": {"cell": {"a": 5.845}, "sites": [["Zr", "4a", 0.0779, 0.0779, 0.0779], ["O", "4a", 0.6504, 0.6504, 0.6504], ["Se", "4a", 0.3413, 0.3413, 0.3413]], "relaxed_in": "r²SCAN", "starting_structure": "a calculated one from the Materials Project"}, "values": {"electron_frohlich_coupling": 1.09, "electron_polaron_binding_meV": 56, "electron_polaron_mass_m_e": 1.3, "hole_frohlich_coupling": 1.04, "hole_polaron_binding_meV": 53, "hole_polaron_mass_m_e": 1.2, "mean_longitudinal_polar_phonon_meV": 51}, "ground_state": {"method": "r²SCAN", "program": "dft", "energy_above_hull_meV_per_atom": 34, "magnetic_order": "none"}, "notes_on_the_results": {"notes": ["ε∞ is 8.21 and ε₀ is 18.7, and 1/ε∞ − 1/ε₀, as a mean over directions, is 0.0684. The longitudinal polar modes that screen most lie between 23 and 71 meV. One mean stands for them only roughly.", "Electrons, at a point near k = (0.37, 0.37, 0.37): the conductivity mass is 1.1, and α uses ⟨√m⟩² = 0.90. Summed over the polar modes, α is 1.09, and with a mean phonon of 51 meV the length √(ħ/2mω) is 9.2 Å. The polaron is bound by 55.9 meV, and its mass is 1.3.", "Holes, at Γ: the conductivity mass is 1.0, and α uses ⟨√m⟩² = 0.82, over 3 bands. Summed over the polar modes, α is 1.04, and with a mean phonon of 51 meV the length √(ħ/2mω) is 9.6 Å. The polaron is bound by 53.3 meV, and its mass is 1.2. By direction and band, the masses run from about 0.26 to 1.7 or more, so one mass stands for them only roughly.", "Each band within 0.12 eV of an edge is calculated out to 0.4 Å⁻¹ from it, and interpolated smoothly between the calculated directions. The conductivity mass is from the carriers' mean squared speed in those bands, by Boltzmann's weights. Their kT is set to two fifths of the phonons' energy, so that a parabolic band's current would be carried at that energy.", "For the coupling and the range of masses, a band is taken as a parabola in each direction, which understates α and the polaron's mass where it flattens further out. Where it doesn't reach the phonons' energy, the parabola is fitted where it comes nearest to that, and is rough. In the coupling, a split-off band counts by its Boltzmann factor at 300 K, or is left out if it's over 0.04 eV away and flat in some direction. A polaron's mass is the conductivity mass times the factor that Feynman's whole solution gives for the ellipsoid that best fits its band.", "The remaining notes are on the crystal's structure and ground state.", "An estimate puts this formula's other structure higher. It rests on a stored DFT result in the DFT code's r²SCAN+rVV10, shifted by a fit to the scale of the DFT code's r²SCAN. Only the shift depends on a structure that a learned potential relaxed."]}, "run_times": {"this_property": ["r²SCAN DFPT Γ-point phonons, permittivity and Born charges with their ground state (12 atoms, 5×5×5 k-mesh, further k-points of its own for the field's response): 74 s on 4 vCPUs (AMD EPYC 9R45).", "r²SCAN single point with band energies (12 atoms, 54 k-points, bands at 134 k-points): 20 s on 16 vCPUs (Intel Xeon).", "r²SCAN single point with band energies, 2 runs (12 atoms, 54 k-points): 12 s (bands at 1 k-point) and 43 s (bands at 56 k-points) on 4 vCPUs (Intel Xeon).", "Together these used 14 vCPU-minutes."]}}